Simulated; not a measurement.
{"formula": "BaGeTeO6", "space_group": "P-6c2", "property": "point defect", "of": {"defect": "Ni on Te's site"}, "method": {"name": "r²SCAN supercell at one k-point, searched from several starting structures in PBEsol, relaxed in VASP, given its energies by single points in our DFT code, corrected for its size, and set against HSE06's band edges", "program": "VASP 6.6.1 for the supercells' structures, with our DFT code for their energies, our DFT code for the band edges and the permittivity, and pydefect 0.10.1 for the correction", "known_error": "Twenty-nine levels of Ti to Cu, nearly all in tetrahedral semiconductors, were 0.2 eV from measured ones on average, but both in gaps of over 3.5 eV were 0.8 too high; formation energies were 0.5 eV off for Schottky and Frenkel pairs, nearly all in halides, and a like calculation of neutral oxygen vacancies was 0.8 eV off. All those tests but the oxygen vacancies' had VASP's energies for the supercells, and not our DFT code's. The cells weren't relaxed again in our DFT code, which would usually change the energies only slightly. A capture's relaxation and emission peak are more sensitive to that."}, "notes": ["Charges from +2 to −4 were calculated, in a supercell of 72 atoms whose images lie 10.2 Å apart. There, at one mean-value k-point, away from Γ, VASP relaxed 32 defect structures with PBEsol, and then, with r²SCAN, the best at each charge that the defect held. A relaxation stops, often at its first step in the second functional, once it is predicted to gain under 4 meV more in the first or 8 meV in the second, and that gain is counted. One that runs out of steps may have up to 50 meV left. The size correction (after Kumagai and Oba) uses a static permittivity of 7.7 to 9.7 by axis.", "The remaining notes are on the crystal's structure and ground state.", "The gap in r²SCAN is typically 20 to 30% too narrow, by our tests."], "caution": "Some of these results are doubtful; see the notes after them.", "values": {"host_band_gap_eV": 4.95, "stable_charges": [1, 0, -1, -2], "further_charges_may_be_stable": true, "transition_levels": [{"charges": "+1/0", "above_valence_band_eV": 0.86, "below_conduction_band_eV": 4.09}, {"charges": "0/-1", "above_valence_band_eV": 1.71, "below_conduction_band_eV": 3.24}, {"charges": "-1/-2", "above_valence_band_eV": 2.62, "below_conduction_band_eV": 2.33}], "formation_energy_with_fermi_level_at_valence_band_top_eV": {"+1": 3.59, "0": 4.44, "-1": 6.15, "-2": 8.77, "-3": 13.76}, "formation_energy_with_fermi_level_in_mid_gap_eV": 3.68, "growth_for_these_energies": {"favours_the_defect": "most", "chemical_potentials_from_elements_at_0_K_eV": {"Ni": -1.29, "Te": -1.86}, "in_equilibrium_with": ["O₂ gas at 1000 K and 1 bar", "solid BaGeO₃ from OQMD", "solid Ni₂GeO₄ from the Materials Project", "solid Ba₂NiTeO₆ from the Materials Project"]}, "unpaired_electrons": {"+1": 3, "0": 2, "-1": 1, "-2": 0}, "capture_of_a_carrier": {"charge_before": -2, "captures": "hole", "zero_phonon_line_eV": 2.62, "relaxation_energy_eV": 0.71, "mean_phonon_energy_meV": 50, "huang_rhys_factor": null, "classical_barrier_to_nonradiative_capture_eV": null, "emission_peak_if_radiative_eV": 1.91, "emission_width_at_300_K_eV": 0.51}}, "structure": {"cell": {"a": 5.109, "c": 11.669}, "sites": [["Ba", "2b", 0, 0, 0.25], ["Ge", "2c", "1/3", "2/3", 0], ["Te", "2e", "2/3", "1/3", 0], ["O", "12l", 0.0039, 0.3885, 0.093]], "relaxed_in": "r²SCAN", "starting_structure": "a calculated one from the Open Quantum Materials Database"}, "ground_state": {"method": "r²SCAN", "program": "our DFT code", "energy_above_hull_meV_per_atom": 0, "magnetic_order": "none"}, "notes_on_the_results": {"notes": ["Aligned by the mean electrostatic potential, HSE06's valence-band top lies 0.79 eV below r²SCAN's, and its conduction-band bottom 0.33 eV above r²SCAN's, whose gap is 3.82 eV with the supercell's settings. These values leave out spin–orbit coupling, which hardly changes the ground state's gap. Unless it is said below, a deep level stays put while those edges move, so its depth changes by that edge's shift.", "The formation energies and levels are from single points in our DFT code with r²SCAN, at the same k-point, on the structures that VASP relaxed: the perfect cell's and the defect's at charges of +2, +1, 0, −1, −2 and −3. The elements' energies are our DFT code's too, as the chemical potentials are. The structures, the spins, the orbitals that decide which states count and the relaxation that follows a capture are VASP's. So are r²SCAN's own gap and band edges above, and the energy by which the perfect crystal traps a carrier, which therefore compares only roughly with the energies here.", "At a charge of −2, it has 6 O at 1.88 Å, where Te had 6 O at 1.93 Å. At a charge of −1, with one unpaired electron and 59% of the atoms' spin on one Ni and one O, it has 6 O at 1.84 to 1.90 Å, where Te had 6 O at 1.93 Å. At a charge of 0, with two unpaired electrons, it has 6 O at 1.85 Å, where Te had 6 O at 1.93 Å. At a charge of +1, with three unpaired electrons and 85% of the atoms' spin on six O and one Ni, it has 6 O at 1.84 Å, where Te had 6 O at 1.93 Å. At a charge of +2, with four unpaired electrons and 75% of the atoms' spin on six O and one Ni, it has 6 O at 1.84 Å, where Te had 6 O at 1.93 Å.", "At a charge of −2 the defect can capture a hole from the valence-band top, which frees 2.62 eV. The atoms then move, by 1.8 amu^½ Å in mass-weighted distance, and give 0.71 eV to phonons, so the emission peaks at 1.91 eV. Of that relaxation, 0.40 eV is the correction for the cell's size, mostly for the ions' polarisation beyond it. The motion and its forces are only those within the cell. By the forces that set off that motion, the phonons' mean energy is 50 meV. That makes the band 0.44 eV wide at half its height in the cold, and 0.51 eV at 300 K. The classical barrier to capture and the Huang–Rhys factor are too sensitive to the small forces that were left on the initial structure to be given. Any error in HSE06's gap passes into these energies. Stiff modes rule the phonons' mean energy, so a Huang–Rhys factor made from it would be a lower bound. This isn't the light of a transition within Ni's own d or f shells, which wasn't calculated. The hole is taken from its band's edge, though by this method it first traps itself in this crystal, by 0.85 eV, which would lower the zero-phonon line by as much. In our tests in GaN, this method's emission peaks were 0.15 to 0.9 eV too low.", "At a charge of −2 and −4 at least one starting structure didn't settle, or rearranged the whole cell, and is left out. Where Ni has a partly filled d or f shell, its levels are less sure, since r²SCAN misplaces such a shell. At a charge of +2 a state with two unpaired electrons lay lowest in PBEsol, but had some of its charge in a band. So the one that was kept, with four unpaired electrons, may be an excited state, and that charge more stable than it seems.", "At a charge of +2, but for the move of the valence-band top to HSE06's, holes are bound hardly more deeply than in the perfect crystal, if at all, and may lie on the host. So that charge isn't counted. Whether a charge more positive than +1 is stable isn't known, since that turns on an energy that this method can't give.", "These numbers aren't settled, and are only for information. With the Fermi level at the valence-band top, the formation energy came out at 3.19 eV at a charge of +2. Counted from the valence-band top, the runs put the level (+2/+1) at 0.40 eV.", "O₂ is taken as no richer than at 1000 K and 1 bar, and all else is at 0 K. With the Fermi level less than 0.56 eV below the conduction-band bottom its energy is below zero, so it would form until it had pushed the Fermi level back.", "The size correction reaches 2.6 eV, so the energy at a charge of −3 is less sure. By this method, the last hole at a charge of +1 is bound hardly more deeply, if at all, than one that traps itself in the perfect crystal, which gains 0.85 eV with its self-interaction avoided. So it may belong or pass to the host, and that charge may not be stable. Only the nearest neighbours are listed, so longer bonds may be left out. HSE06 often makes so wide a gap too narrow, by a few tenths of an eV or, in the widest, by over 2 eV, so levels may lie further from one edge or both than is given, and one just inside the true gap may be missed. The edges' error also passes into the formation energies of charged states, and of those with a shallow or localised carrier."]}, "run_times": {"this_property": ["Our DFT code, r²SCAN single point, 8 runs: from 15 s (18 atoms, 50 k-points) to 4.0 min (72 atoms, 1 k-point, spin-polarised, charged cell) on 4 vCPUs, summing to 15 min.", "Our DFT code, HSE06 single point with band energies (18 atoms, 32 k-points, bands at 1 k-point): 45 s on 16 vCPUs (AMD EPYC).", "Our DFT code, r²SCAN single point with band energies (18 atoms, 108 k-points, bands at 4 k-points): 20 s on 4 vCPUs (AMD EPYC).", "Our DFT code, r²SCAN DFPT Γ-point phonons, permittivity and Born charges with their ground state (18 atoms, 50 k-points, further k-points of its own for the field's response): 74 s on 16 vCPUs (Intel Xeon).", "pydefect, finite-size charge corrections, 34 runs: 2 to 3 s each on 4 vCPUs (AMD EPYC), summing to 92 s.", "Its runs, timed or not, include those on the perfect crystal, and any on an element, but not those behind its hull of competing phases."]}}